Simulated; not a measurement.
{"material": "amorphous SiO₂/largely crystalline HfO₂ with an oxide layer of 50% Ge and 50% Lu", "family": "dipole layers between amorphous silica and largely crystalline hafnia", "design": {"dopant": "Ge", "codopant": "Lu", "share": 50}, "added_cations_1e14_per_cm2": {"Ge": 3.63, "Lu": 3.63}, "method": "Learned potentials made this structure. NEP89 quenched the two films, and PET-MAD relaxed them, and then, with every mass set to 25 u, melted the middle of the stack at 5000 K, held it at 3200 K for 4.5 ps, cooled it to 1400 K in 9 ps and then to 100 K, and relaxed it. r²SCAN at 500 eV (PAW, Γ point, dipole correction) then relaxed it for up to 12 steps, towards 0.12 eV/Å. Atoms tagged 0 stayed where the potentials put them, and those tagged 2 moved as one body. The undoped stacks' and crystalline oxides' values were calculated beforehand in the DFT code, with the same PAW files. A threshold shift is the vacuum step of a blank, which is the same stack with a layer of HfO₂, less this stack's.", "check_against_measurements": "This method missed its check: for six elements, differences between mean shifts were 0.32 V off, where 0.25 was allowed and predicting no change gives 0.44. That supports a large change's direction, and not its size. The other quantities are unchecked. No measured shift was compared for Ge. No measured shift was compared for Lu.", "limits": "There is no silicon channel, gate metal or fixed charge, and the layer was put at the interface by hand. The potentials have no explicit long-range electrostatics. PET-MAD's energies favour large dipoles more than r²SCAN's do, so it probably exaggerates differences between layers. The slab's free faces can set its gap. The melt's height is fixed by an assumed volume for each oxide, which the added thickness mostly repeats.", "note": "This is one small glass. Its step scatters from glass to glass by 0.6 to 1.2 V, depending on the layer, so only the mean of many is a prediction. A state's shares are as the DFT code divides it among the atoms, and another division would give other shares.", "zero_of_the_shifts": "The blank only adds HfO₂ to HfO₂, which should shift nothing, yet its vacuum step lies 0.26 ± 0.05 V from that of the stack with no layer, for an unknown cause. So the zero of these shifts is unsure by about that much, and those from the blank were mostly more negative than the measured ones. This layer's mean shift is negative from the blank and positive from the stack with no layer, so the calculation doesn't show which way it moves a threshold.", "threshold_shift_of_all_cells_V": {"mean": -0.124, "standard_error": 0.075, "cells": 124, "mean_from_the_stack_with_no_layer": 0.142}, "r2SCAN": {"vacuum_step_hafnia_less_silica_eV": -1.762, "slab_gap_eV": 4.185, "highest_filled_state_shares": {"Si": 0.01, "O": 0.92, "Hf": 0.03, "Ge": 0.0, "Lu": 0.03}, "lowest_empty_state_shares": {"Si": 0.0, "O": 0.39, "Hf": 0.6, "Ge": 0.0, "Lu": 0.0}, "threshold_shift_V": -0.155, "largest_force_left_eV_per_angstrom": 0.099, "dopants": {"Ge": {"effective_coordination_number": 3.95, "oxygen_bond_angstrom": 1.755, "share_of_its_oxygens_on_Si": 0.47, "share_of_its_oxygens_on_Hf": 0.47}, "Lu": {"effective_coordination_number": 4.9, "oxygen_bond_angstrom": 2.161, "share_of_its_oxygens_on_Si": 0.32, "share_of_its_oxygens_on_Hf": 0.68}}, "Si_O_Si_bridges": 41, "oxygens_on_one_Si": 14, "O_O_bonds": 0}, "structure_from_the_learned_potentials": {"cell_angstrom": [10.5, 10.5, 29.0], "elements": "Si Si O O Si O Si O O O O O Si O O O Si O O O O Si O O Si O O O O O Si O O O O O O Si O O Si O O O Si O O O O O O Si O Si O O O Si O Si Si O Si Si Si Si Si O Si O Si O O O O Hf O Hf O O Hf O O Hf Hf Hf O Hf Hf O Hf O O O O O O O O Hf Hf O O O Hf Hf O Hf O O O O O Hf O O Hf Hf O O O Hf O O O O O Hf O O O Hf Hf O O O O Hf Hf Hf O O O O O Ge O O O Ge Lu O O O O Lu O Ge Lu Lu O O Ge O O O", "tags": "1110110010101001010011110011100110001110111001110010000001111010000001102221222211111211211112222121222122122211211222111121112111222122112121211111111111111111111111", "positions_angstrom": [[10.381, 8.186, 11.214], [9.914, 4.284, 11.744], [9.699, 7.313, 10.061], [8.092, 8.083, 7.786], [0.18, 2.747, 9.141], [0.235, 9.549, 10.493], [3.524, 4.917, 7.812], [3.116, 3.634, 6.868], [2.478, 0.505, 10.458], [4.098, 6.416, 5.32], [4.374, 3.517, 11.603], [0.769, 2.7, 5.891], [0.9, 0.47, 10.826], [2.774, 8.664, 6.29], [2.64, 6.227, 7.453], [7.302, 1.258, 9.962], [5.498, 5.743, 5.952], [0.165, 3.889, 10.298], [1.29, 6.825, 5.364], [4.812, 10.078, 5.884], [3.27, 8.497, 10.486], [4.805, 3.676, 10.042], [9.582, 3.203, 12.956], [5.095, 10.402, 10.63], [6.309, 0.128, 6.078], [5.06, 5.32, 7.459], [6.743, 4.238, 15.469], [3.064, 6.05, 11.542], [3.534, 4.427, 9.338], [6.863, 2.955, 7.522], [2.055, 2.389, 6.847], [5.156, 2.315, 9.218], [0.833, 0.708, 12.429], [10.346, 6.828, 7.705], [1.585, 2.335, 8.405], [8.13, 5.674, 8.8], [0.166, 5.496, 12.447], [8.618, 8.756, 16.283], [7.488, 9.308, 10.941], [6.619, 6.899, 5.896], [9.467, 2.829, 14.53], [10.391, 1.414, 10.002], [7.171, 6.774, 11.098], [3.594, 10.123, 8.319], [2.75, 7.057, 6.059], [8.402, 4.525, 11.212], [6.091, 4.63, 10.014], [9.243, 8.131, 12.407], [6.418, 1.572, 5.319], [9.166, 7.465, 5.464], [4.266, 3.671, 16.547], [3.431, 10.082, 6.713], [10.021, 4.987, 5.954], [7.791, 7.989, 6.179], [2.642, 0.963, 6.349], [6.151, 4.342, 5.345], [6.517, 0.387, 7.663], [2.875, 7.643, 11.83], [1.216, 7.83, 12.095], [3.658, 10.003, 9.953], [6.66, 0.193, 11.057], [9.66, 3.036, 7.874], [7.455, 5.398, 10.281], [9.029, 7.041, 8.626], [10.364, 6.546, 6.094], [6.956, 3.012, 5.888], [6.589, 1.735, 8.549], [8.534, 3.008, 5.492], [9.867, 3.431, 6.299], [0.424, 2.093, 14.76], [7.594, 8.053, 11.982], [7.341, 9.453, 5.626], [5.924, 7.375, 23.675], [8.317, 9.124, 21.668], [3.117, 0.374, 23.622], [2.321, 1.903, 16.301], [5.595, 2.125, 21.864], [9.734, 0.371, 22.153], [5.924, 0.375, 23.675], [3.067, 9.126, 21.665], [3.193, 5.337, 15.947], [9.464, 3.969, 15.748], [3.831, 3.962, 19.96], [0.205, 0.574, 18.369], [10.486, 3.812, 17.759], [7.068, 9.124, 23.252], [8.615, 6.195, 14.236], [7.914, 2.185, 19.498], [4.482, 7.375, 22.148], [3.385, 4.973, 14.038], [0.486, 7.018, 17.667], [3.858, 5.915, 17.886], [1.266, 2.372, 18.437], [5.595, 5.624, 21.863], [3.066, 2.126, 21.666], [0.675, 0.371, 23.678], [3.066, 5.628, 21.666], [9.121, 9.424, 17.737], [8.365, 3.876, 23.627], [8.068, 5.54, 19.542], [1.82, 5.622, 23.253], [5.924, 3.876, 23.677], [0.345, 9.123, 21.865], [7.293, 7.79, 16.507], [7.069, 5.624, 23.253], [1.82, 2.122, 23.253], [5.922, 10.472, 15.341], [7.069, 2.124, 23.253], [0.674, 3.873, 23.681], [3.115, 3.874, 23.621], [9.266, 5.648, 17.715], [4.181, 7.331, 20.016], [8.316, 2.126, 21.669], [5.439, 7.173, 17.805], [1.492, 6.505, 16.005], [3.116, 7.375, 23.624], [9.732, 7.372, 22.153], [4.483, 3.876, 22.149], [4.374, 0.326, 20.042], [6.504, 2.394, 17.802], [6.944, 7.458, 19.264], [2.92, 5.685, 19.595], [0.344, 5.623, 21.866], [1.764, 0.077, 19.528], [9.532, 3.953, 19.81], [9.46, 7.378, 19.944], [0.344, 2.123, 21.868], [3.231, 9.19, 19.526], [8.168, 1.887, 14.763], [9.457, 0.304, 20.049], [0.676, 7.372, 23.678], [1.821, 9.121, 23.252], [9.732, 3.872, 22.154], [1.817, 7.897, 18.781], [8.365, 7.375, 23.628], [8.366, 0.373, 23.626], [1.166, 5.325, 18.642], [8.185, 9.066, 19.608], [4.484, 0.376, 22.15], [8.052, 5.616, 15.928], [5.595, 9.125, 21.862], [7.034, 0.241, 19.195], [8.316, 5.627, 21.668], [6.605, 5.335, 17.764], [9.87, 7.761, 16.016], [3.157, 4.512, 12.394], [3.568, 8.202, 13.151], [9.286, 2.102, 17.975], [4.607, 9.001, 17.92], [1.592, 1.928, 13.407], [5.095, 8.472, 14.49], [1.829, 3.336, 12.4], [4.769, 6.89, 15.832], [6.698, 8.253, 13.273], [2.94, 1.548, 14.424], [5.591, 0.418, 17.573], [6.829, 0.643, 12.643], [5.936, 3.811, 16.957], [3.079, 1.973, 19.525], [0.019, 6.873, 13.986], [1.678, 3.852, 16.429], [3.716, 1.286, 17.558], [7.317, 0.426, 14.344], [7.011, 3.904, 19.921], [8.505, 9.766, 15.023], [1.142, 0.336, 16.675]]}, "structure_after_r2SCAN": {"cell_angstrom": [10.5, 10.5, 29.0], "elements": "Si Si O O Si O Si O O O O O Si O O O Si O O O O Si O O Si O O O O O Si O O O O O O Si O O Si O O O Si O O O O O O Si O Si O O O Si O Si Si O Si Si Si Si Si O Si O Si O O O O Hf O Hf O O Hf O O Hf Hf Hf O Hf Hf O Hf O O O O O O O O Hf Hf O O O Hf Hf O Hf O O O O O Hf O O Hf Hf O O O Hf O O O O O Hf O O O Hf Hf O O O O Hf Hf Hf O O O O O Ge O O O Ge Lu O O O O Lu O Ge Lu Lu O O Ge O O O", "tags": "1110110010101001010011110011100110001110111001110010000001111010000001102221222211111211211112222121222122122211211222111121112111222122112121211111111111111111111111", "positions_angstrom": [[10.35, 8.192, 11.15], [9.873, 4.245, 11.653], [9.685, 7.234, 10.07], [8.092, 8.083, 7.786], [0.174, 2.739, 9.114], [0.24, 9.475, 10.301], [3.524, 4.917, 7.812], [3.116, 3.634, 6.868], [2.455, 0.486, 10.433], [4.098, 6.416, 5.32], [4.334, 3.514, 11.569], [0.769, 2.7, 5.891], [0.863, 0.395, 10.717], [2.774, 8.664, 6.29], [2.64, 6.227, 7.453], [7.315, 1.274, 9.938], [5.498, 5.743, 5.952], [0.096, 3.928, 10.198], [1.29, 6.825, 5.364], [4.812, 10.078, 5.884], [3.237, 8.48, 10.434], [4.797, 3.648, 10.021], [9.499, 3.041, 12.714], [5.082, 10.38, 10.577], [6.309, 0.128, 6.078], [5.06, 5.32, 7.459], [6.616, 4.137, 15.111], [2.96, 6.012, 11.348], [3.523, 4.399, 9.322], [6.863, 2.955, 7.522], [2.055, 2.389, 6.847], [5.144, 2.288, 9.2], [0.73, 0.518, 12.33], [10.346, 6.828, 7.705], [1.585, 2.335, 8.405], [8.13, 5.674, 8.8], [0.216, 5.339, 12.448], [8.425, 8.635, 16.021], [7.494, 9.319, 10.84], [6.619, 6.899, 5.896], [9.407, 2.728, 14.292], [10.371, 1.407, 9.967], [7.081, 6.81, 11.017], [3.594, 10.123, 8.319], [2.75, 7.057, 6.059], [8.371, 4.616, 11.22], [6.083, 4.595, 9.989], [9.205, 8.157, 12.33], [6.418, 1.572, 5.319], [9.166, 7.465, 5.464], [4.105, 3.569, 16.151], [3.431, 10.082, 6.713], [10.021, 4.987, 5.954], [7.791, 7.989, 6.179], [2.642, 0.963, 6.349], [6.151, 4.342, 5.345], [6.517, 0.387, 7.663], [2.818, 7.582, 11.733], [1.166, 7.795, 12.031], [3.64, 9.986, 9.933], [6.643, 0.183, 10.975], [9.66, 3.036, 7.874], [7.412, 5.419, 10.249], [9.029, 7.041, 8.626], [10.364, 6.546, 6.094], [6.956, 3.012, 5.888], [6.589, 1.735, 8.549], [8.534, 3.008, 5.492], [9.867, 3.431, 6.299], [0.395, 2.068, 14.524], [7.559, 8.07, 11.894], [7.341, 9.453, 5.626], [5.798, 7.244, 23.316], [8.19, 8.993, 21.309], [2.99, 0.243, 23.264], [2.224, 1.845, 15.996], [5.469, 1.994, 21.505], [9.607, 0.24, 21.794], [5.797, 0.244, 23.317], [2.94, 8.994, 21.307], [2.978, 5.289, 15.705], [9.368, 3.916, 15.448], [3.66, 3.837, 19.624], [0.063, 0.459, 17.991], [10.335, 3.692, 17.448], [6.941, 8.993, 22.894], [8.515, 6.132, 13.949], [7.787, 2.063, 19.153], [4.356, 7.243, 21.79], [2.992, 4.913, 13.808], [0.195, 6.896, 17.622], [3.708, 5.74, 17.615], [1.097, 2.241, 18.148], [5.469, 5.493, 21.504], [2.94, 1.994, 21.307], [0.548, 0.24, 23.32], [2.94, 5.496, 21.308], [8.969, 9.353, 17.428], [8.238, 3.744, 23.268], [7.834, 5.351, 19.209], [1.693, 5.49, 22.895], [5.797, 3.744, 23.318], [0.218, 8.992, 21.507], [7.032, 7.779, 16.223], [6.942, 5.492, 22.895], [1.693, 1.991, 22.895], [5.879, 10.424, 15.184], [6.942, 1.992, 22.895], [0.548, 3.741, 23.323], [2.988, 3.743, 23.263], [9.044, 5.45, 17.462], [4.114, 7.199, 19.656], [8.19, 1.994, 21.31], [5.263, 7.024, 17.569], [1.284, 6.437, 15.865], [2.99, 7.244, 23.266], [9.605, 7.241, 21.795], [4.356, 3.744, 21.79], [4.247, 0.19, 19.677], [6.372, 2.284, 17.444], [6.842, 7.309, 18.979], [2.733, 5.578, 19.276], [0.218, 5.491, 21.508], [1.621, -0.099, 19.132], [9.33, 3.771, 19.516], [9.429, 7.301, 19.488], [0.217, 1.992, 21.51], [3.092, 9.053, 19.174], [8.156, 1.773, 14.63], [9.338, 0.18, 19.705], [0.549, 7.241, 23.32], [1.694, 8.99, 22.894], [9.605, 3.741, 21.796], [1.714, 7.635, 18.618], [8.239, 7.244, 23.269], [8.239, 0.242, 23.267], [0.935, 5.176, 18.436], [8.036, 8.968, 19.269], [4.357, 0.245, 21.792], [7.925, 5.501, 15.602], [5.468, 8.994, 21.504], [6.904, 0.116, 18.906], [8.19, 5.495, 21.31], [6.415, 5.198, 17.439], [9.592, 7.528, 15.884], [2.963, 4.446, 12.16], [3.518, 8.083, 13.068], [9.137, 1.984, 17.619], [4.411, 8.866, 17.539], [1.537, 1.81, 13.16], [5.037, 8.406, 14.419], [1.753, 3.139, 12.056], [4.62, 6.714, 15.592], [6.634, 8.32, 13.155], [2.902, 1.45, 14.154], [5.433, 0.301, 17.33], [6.778, 0.665, 12.531], [5.773, 3.681, 16.572], [2.917, 1.855, 19.184], [-0.007, 6.791, 13.898], [1.536, 3.771, 16.215], [3.594, 1.209, 17.249], [7.272, 0.347, 14.18], [6.808, 3.74, 19.598], [8.455, 9.654, 14.777], [1.055, 0.24, 16.336]]}, "run_times": ["melt and quench of 2 cells with the learned potential PET-MAD, 64 runs (166 atoms): 2,081 to 5,269 s each on 4 vCPUs (AMD EPYC, Intel Xeon).", "r²SCAN relaxation, 128 runs (166 atoms): 111 to 739 s each on 16 vCPUs (AMD EPYC, Intel Xeon).", "HSE06 single point, 4 runs (166 atoms): 415 to 2,049 s each on 16 vCPUs (AMD EPYC, Intel Xeon)."]}